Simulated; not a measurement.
{"formula": "TlSbP2S6", "space_group": "P2_1", "property": "point defect", "of": {"defect": "N on S's site", "site": ["S", "2a", 0.1683, 0.4069, 0.5206]}, "method": {"name": "r²SCAN+rVV10 supercell at one k-point, searched from several starting structures in PBEsol, corrected for its size, and set against HSE06's band edges", "program": "VASP 6.6.1, with our DFT code for the band edges and the permittivity, and pydefect 0.10.1 for the correction", "known_error": "Twenty-four acceptors' levels were 0.26 eV from measured ones on average, and mostly too deep; formation energies were 0.5 eV off for Schottky and Frenkel pairs, nearly all in halides, and a like calculation of neutral oxygen vacancies was 0.8 eV off."}, "notes": ["Only the nearest neighbours are listed, so longer bonds may be left out. In such a compound of Tl, HSE06's gap may be too wide as well as too narrow, and the levels' depths err with it. The edges' error also passes into the formation energies of charged states, and of those with a shallow or localised carrier.", "The remaining notes are on the crystal's structure and ground state.", "The gap in r²SCAN+rVV10 is typically 20 to 30% too narrow, by our tests."], "caution": "Some of these results are doubtful; see the notes after them.", "structure": {"cell": {"a": 6.592, "b": 7.667, "c": 9.597, "beta": 91.13}, "sites": [["Tl", "2a", 0.1898, 0, 0.006], ["Sb", "2a", 0.3159, 0.7119, 0.4834], ["P", "2a", 0.1939, 0.2917, 0.3259], ["P", "2a", 0.3002, 0.5106, 0.1916], ["S", "2a", 0.0707, 0.7062, 0.7529], ["S", "2a", 0.0897, 0.6964, 0.2291], ["S", "2a", 0.1683, 0.4069, 0.5206], ["S", "2a", 0.3309, 0.4247, 0.0003], ["S", "2a", 0.4123, 0.1014, 0.3245], ["S", "2a", 0.441, 0.0863, 0.6991]], "relaxed_in": "r²SCAN+rVV10", "starting_structure": "a calculated one from the Materials Project"}, "values": {"host_band_gap_eV": 2.63, "stable_charges": [1, -1], "further_charges_may_be_stable": true, "transition_levels": [{"charges": "+1/-1", "above_valence_band_eV": 0.55, "below_conduction_band_eV": 2.08}], "formation_energy_with_fermi_level_at_valence_band_top_eV": {"+1": 1.51, "-1": 2.61}, "formation_energy_with_fermi_level_in_mid_gap_eV": 1.3, "growth_for_these_energies": {"favours_the_defect": "most", "chemical_potentials_from_elements_at_0_K_eV": {"N": -1.03, "S": -0.54}, "in_equilibrium_with": ["N₂ gas at 1000 K and 1 bar", "elemental P", "elemental Sb", "solid Tl₂SbP₂S₇ (structure by analogy)"]}}, "ground_state": {"method": "r²SCAN+rVV10", "program": "our DFT code", "energy_above_hull_meV_per_atom": 0, "magnetic_order": "none"}, "notes_on_the_results": {"notes": ["Charges from +1 to −3 were calculated, in a supercell of 60 atoms whose images lie 10.1 Å apart. There, at one mean-value k-point, away from Γ, VASP relaxed 18 defect structures with PBEsol, and then, with r²SCAN+rVV10, the best at each charge that the defect held. A relaxation stops, often at its first step in the second functional, once it is predicted to gain under 4 meV more in the first or 8 meV in the second, and that gain is counted. One that runs out of steps may have up to 50 meV left. The size correction (after Kumagai and Oba) uses a static permittivity of 13 to 24 by axis. Of three sites it is on the one that is lowest at a charge of −1, by 0.45 and 1.01 eV in PBEsol. Its other charges were started only there, and on another site its levels may differ. Of the six sites that S has, only three were calculated.", "Aligned by the mean electrostatic potential, HSE06's valence-band top lies 0.26 eV below r²SCAN+rVV10's, and its conduction-band bottom 0.22 eV above r²SCAN+rVV10's, whose gap is 2.15 eV with the supercell's settings. These values leave out spin–orbit coupling, which narrows the ground state's gap by 0.06 eV. Unless it is said below, a deep level stays put while those edges move, so its depth changes by that edge's shift.", "The level (+1/−1) is where those two charges cross, but the charge 0 may be stable between them, since its hole might trap itself in so polar a crystal, and no distortion that would trap it was calculated. The charge of +1 may not be stable at all, since the state at a charge of 0 may lie lower.", "At a charge of −1, it has 1 P at 1.64 Å, where S had 1 P at 2.08 Å, and lies 0.9 Å off the site. At a charge of +1, it has 1 P at 1.54 Å, where S had 1 P at 2.08 Å, and lies 0.6 Å off the site. At a charge of −3, it has 1 P at 1.64 Å, where S had 1 P at 2.08 Å, and lies 0.8 Å off the site, and one Sb atom has moved 1.0 Å towards the defect's site.", "The following capture's numbers are only for information, and aren't settled, since the energy of one of its two charges isn't. At a charge of −3 the defect can capture a hole from the valence-band top, which frees 2.20 eV. The atoms then move, by 4.6 amu^½ Å in mass-weighted distance, and give 0.28 eV to phonons, so the emission peaks at 1.92 eV. Of that relaxation, 0.05 eV is the correction for the cell's size, mostly for the ions' polarisation beyond it. The motion and its forces are only those within the cell. By the forces that set off that motion, the phonons' mean energy is 23 meV, and so the Huang–Rhys factor is 12. That makes the band 0.19 eV wide at half its height in the cold, and 0.29 eV at 300 K. The two states' parabolas cross 3.2 eV up, which is the classical barrier to capture without light. Any error in HSE06's gap passes into these energies. This capture is at the level (−2/−3), 2.20 eV above the valence-band top and 0.43 eV below the conduction-band bottom. That isn't among the levels above, since the state at a charge of −2 misses being stable by 0.08 eV where it comes nearest. In that state, with one unpaired electron and 53% of the atoms' spin on one Sb, it has 1 P at 1.65 Å, where S had 1 P at 2.08 Å, and lies 0.8 Å off the site, and one Sb atom has moved 0.9 Å towards the defect's site.", "These further numbers aren't settled. A state at a charge of 0 isn't counted, since a carrier might trap itself more deeply. If it is counted, then by r²SCAN+rVV10's own states, at +1, 0, −1, −2 and −3, (0/−1) lies 0.01 eV inside the valence band. A carrier in a wide orbital is counted from its band edge there, and moves with it from r²SCAN to HSE06. The energy of so spread a hole depends on the cell. At its one k-point, the perfect crystal's highest filled level lies 0.13 eV below the valence-band top.", "At a charge of −3, but for the move of the conduction-band bottom to HSE06's, electrons are bound hardly more deeply than in the perfect crystal, if at all, and may lie on the host. So that charge isn't counted. Whether a charge more negative than −1 is stable isn't known, since that turns on an energy that this method can't give.", "These numbers aren't settled, and are only for information. With the Fermi level at the valence-band top, the formation energy came out at 4.97 eV at a charge of −2 and 7.17 eV at −3. Counted from the valence-band top, the runs put the level (−1/−3) at 2.28 eV.", "N₂ is taken as no richer than at 1000 K and 1 bar, and all else is at 0 K. With the Fermi level less than 0.02 eV below the conduction-band bottom its energy is below zero, so it would form until it had pushed the Fermi level back."]}, "run_times": {"this_property": ["Our DFT code, r²SCAN single point (20 atoms, 24 k-points): 18 s on 4 vCPUs (AMD EPYC).", "Our DFT code, r²SCAN single point (20 atoms, 80 k-points): 13 s on 16 vCPUs (AMD EPYC).", "Our DFT code, r²SCAN single point with band energies, 3 runs (20 atoms, 24 k-points): from 12 s (bands at 20 k-points) to 23 s (bands at 74 k-points) on 16 vCPUs (AMD EPYC), summing to 51 s.", "Our DFT code, HSE06 single point with band energies (20 atoms, 24 k-points, bands at 3 k-points): 1.8 min on 32 vCPUs (Intel Xeon).", "Our DFT code, r²SCAN single point with band energies (20 atoms, 36 k-points, bands at 4 k-points): 36 s on 4 vCPUs (Intel Xeon).", "Our DFT code, r²SCAN DFPT Γ-point phonons, permittivity and Born charges with their ground state (20 atoms, 36 k-points, further k-points of its own for the field's response): 67 s on 16 vCPUs (AMD EPYC).", "pydefect, finite-size charge corrections, 50 runs: 1 to 4 s each on 4 vCPUs (AMD EPYC), summing to 1.7 min.", "Its runs, timed or not, include those on the perfect crystal, and any on an element, but not those behind its hull of competing phases."]}}